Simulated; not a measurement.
{"formula": "Sr2Au3Ga4Al", "space_group": "P-4m2", "property": "Bader charges", "method": {"name": "r²SCAN, with Bader's analysis of the density", "program": "our DFT code", "known_error": "In our tests on over 100 crystals, our DFT code's and VASP's mean charges of an element differed by 0.01 e in the median, and by about 0.3 e at most, in perchlorates, where our DFT code's match a calculation with all the electrons."}, "notes": ["Sites are numbered by element in the order of the structure's list, and are given only where an element's atoms differ by 0.05 e or more.", "A Bader charge is not an oxidation state: in a salt it's usually smaller, and in an alloy it also counts how the atoms share the space.", "Our own script averages the atoms' charges, and gives any maximum of the density on a bond between two like atoms of a non-metal or metalloid to those atoms.", "Electrons between the atoms, as in an electride, count as an atom's unless the density has a maximum there.", "The values leave out spin–orbit coupling."], "structure": {"cell": {"a": 4.375, "c": 11.037}, "sites": [["Sr", "2g", 0, 0.5, 0.2515], ["Au", "1a", 0, 0, 0], ["Au", "2g", 0, 0.5, 0.6304], ["Ga", "1c", 0.5, 0.5, 0.5], ["Ga", "1d", 0, 0, 0.5], ["Ga", "2g", 0, 0.5, 0.8645], ["Al", "1b", 0.5, 0.5, 0]], "relaxed_in": "r²SCAN", "starting_structure": "a calculated one from the Alexandria database"}, "values": {"mean_charges_e": {"Sr": 1.41, "Au": -1.22, "Ga": -0.03, "Al": 0.96}, "charges_of_unlike_sites_e": {"Au1": -1.14, "Au2": -1.26, "Ga1": 0.36, "Ga2": 0.35, "Ga3": -0.42}, "mean_basin_volumes_Å3": {"Sr": 18.8, "Au": 27.7, "Ga": 19.1, "Al": 14.3}}, "ground_state": {"method": "r²SCAN", "program": "our DFT code", "energy_above_hull_meV_per_atom": 29, "magnetic_order": "none"}, "run_times": {"this_property": ["Our DFT code, r²SCAN single point with Bader charges (10 atoms, 384 k-points): 36 s on 4 vCPUs (AMD EPYC)."]}}